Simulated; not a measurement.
{"formula": "Sc6In5Sn", "space_group": "Immm", "property": "magnetic ground state among collinear orders", "method": {"name": "r²SCAN", "program": "dft", "known_error": "On metals with no moment on V to Ni or in an f shell in our tests, it told rightly whether a magnet has a net moment or is an antiferromagnet in 4 of 7, gave moments to 7 of 18 that have no magnetic order, and made weak magnets' moments several times too large. Its competing phases and elements may have used any of our builds. Put on one zero, their energies agreed within 0.13 meV per atom in nine of ten, but about one magnetic run in fifty ended in another state."}, "notes": ["The moments are spins alone, and a site's is that within a sphere whose radius is about 0.4 of its atom's shortest bond.", "A label such as Sc1 counts that element's sites, in the structure's order.", "The values with spin–orbit coupling rest on a further run, with no atom moved and the spins started along c. All the others leave it out.", "r²SCAN can give a metal moments that are too large, or that the real one lacks, and can choose the wrong order."], "caution": "Some of these results are doubtful; see the notes after them.", "structure": {"cell": {"a": 4.513, "b": 8.752, "c": 13.543}, "sites": [["Sc", "4g", 0, 0.2535, 0], ["Sc", "8l", 0, 0.248, 0.3338], ["In", "2b", 0, 0.5, 0.5], ["In", "4i", 0, 0, 0.1647], ["In", "4j", 0.5, 0, 0.3279], ["Sn", "2c", 0.5, 0.5, 0]], "relaxed_in": "r²SCAN", "starting_structure": "a calculated one from the Alexandria database"}, "values": {"magnetic_order": "antiferromagnetic", "kind_of_order_is_decided_in_this_method": false, "net_moment_μB_per_formula_unit": 0.0, "site_moments_μB": {"Sc1": [0.45, -0.45], "Sc2": [0.42, -0.42]}, "with_spin_orbit": {"sizes_of_spin_moments_μB": {"Sc": 0.42}}, "without_it_on_the_same_k_points": {"sizes_of_spin_moments_μB": {"Sc": 0.42}}, "list_of_orders": [{"order": "the ground state's order (spins opposed in none of the Sc1–Sc2 pairs at 3.18 Å, none of the Sc2–Sc2 pairs at 3.20 Å, all of the Sc1–Sc1 pairs at 4.32 Å and all of the Sc2–Sc2 pairs at 4.35 Å)", "energy_meV_per_magnetic_atom": -2.3}, {"order": "parallel spins", "energy_meV_per_magnetic_atom": 0}, {"order": "spins opposed in half of the Sc1–Sc2 pairs at 3.18 Å, half of the Sc2–Sc2 pairs at 3.20 Å, none of the Sc1–Sc1 pairs at 4.32 Å and none of the Sc2–Sc2 pairs at 4.35 Å (0.3 μB on Sc)", "energy_meV_per_magnetic_atom": 19.6}]}, "ground_state": {"method": "r²SCAN", "program": "dft", "energy_above_hull_meV_per_atom": 18}, "notes_on_the_results": {"notes": ["By their coarse meshes of k-points, the list's energies can be several meV off.", "The magnetic order is undecided, since the lowest states are too close to rank with confidence. One of them has a net moment of 3.4 μB per formula unit, and the values are for another. Spins are parallel out to 3.20 Å, and opposed in all of the Sc1–Sc1 pairs at 4.31 Å and in all of the Sc2–Sc2 pairs at 4.34 Å. The spins form alternating (010) layers, 4.4 Å apart.", "This is the lowest state found from 27 collinear starts. The list's distances and energies, per Sc, are from rougher runs with fewer k-points, on the structure relaxed from parallel spins. With the two compared states relaxed and with the full k-points, this state lies 2.7 meV per Sc below parallel spins. The list leaves out further states, from +25 up."]}}